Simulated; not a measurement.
{"formula": "TlSnAsTe3", "space_group": "P2_1/m", "property": "Mössbauer parameters", "of": {"nucleus": "119Sn"}, "method": {"name": "r²SCAN+rVV10", "program": "dft", "known_error": "In our tests its isomer shifts missed 27 measured ones by 0.12 mm/s on average, and its splittings were typically a quarter off, and too large for tin(II)."}, "notes": ["The parameters are for atoms at rest. Velocities are for the γ ray of 23.87 keV. The splitting has the sign of eQVzz, for the excited level's tabulated quadrupole moment Q of −132 mb (Stone, IAEA, INDC(NDS)-0833, 2021).", "The isomer shift is against CaSnO₃ or SnO₂, from the density at the nucleus by a straight line that is fitted to the measured shifts of 27 sites. How well it ranks similar crystals hasn't been tested.", "Spin–orbit coupling is left out, which can move the gradients at and beside Tl, Sn and Te. In our tests it moved some heavy elements' by next to nothing, and Bi's in Bi₂Se₃ by over half.", "Where the asymmetry is near 1, the signs and Vzz's axis say little."], "structure": {"cell": {"a": 8.533, "b": 4.305, "c": 11.272, "beta": 105.37}, "sites": [["Tl", "2e", 0.2255, 0.25, 0.2913], ["Sn", "2e", 0.6253, 0.25, 0.149], ["As", "2e", 0.139, 0.25, 0.5645], ["Te", "2e", 0.0977, 0.25, 0.7846], ["Te", "2e", 0.6379, 0.25, 0.8837], ["Te", "2e", 0.6597, 0.25, 0.433]], "relaxed_in": "r²SCAN+rVV10", "starting_structure": "a calculated one from the Alexandria database"}, "values": {"sites": {"Sn": {"isomer_shift_mm_per_s": 3.22, "quadrupole_splitting_mm_per_s": -0.08, "Vzz_1e21_V_per_m2": 0.89, "asymmetry": 0.89, "Vzz_axis": "at 49° to its shortest bond (to Te)"}}}, "ground_state": {"method": "r²SCAN+rVV10", "program": "dft", "energy_above_hull_meV_per_atom": 58, "magnetic_order": "none"}, "notes_on_the_results": {"notes": ["By Löwdin's projections, Sn's valence shell holds 1.80 s and 2.02 p electrons, of which the p orbital along the axis of Vzz holds 0.66 electrons, and the two across it 0.68 each on average. These counts move charge from anions to cations, so they compare only between sites with like neighbours, and to about 0.03 electron. In our tests an imbalance of under 0.2 electron followed the gradient poorly. In a few test crystals an s electron was worth about +3.6 mm/s of shift, and a p electron −0.4."]}, "run_times": {"this_property": ["r²SCAN+rVV10 single point with electric field gradients, 2 runs (12 atoms): 29 s (240 k-points) and 52 s (480 k-points) on 16 vCPUs (Intel Xeon).", "r²SCAN+rVV10 single point (12 atoms, 240 k-points): 39 s on 16 vCPUs (Intel Xeon).", "Together these used 32 vCPU-minutes."]}}